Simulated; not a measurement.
{"formula": "NiCu2Ga8", "space_group": "C2/m", "property": "plasma frequency and Fermi velocity", "method": {"name": "r²SCAN", "program": "The DFT code and BoltzTraP2 26.3.1", "known_error": "In our tests on 28 metals, its plasma frequencies missed the measured ones by 13% in the median and were mostly too high, most of all in the magnets Fe and FeSn, at 1.7 and 2.6 times the measured."}, "notes": ["BoltzTraP2 interpolated the bands from 7192 irreducible k-points. The sums over the Fermi surface are at 300 K, without spin–orbit coupling. The plasma frequency is Drude's, unscreened. All electrons are taken to have one mean free path λ, which isn't calculated. Correlations that make electrons heavier are left out."], "values": {"plasma_frequency_eV": 7.1, "rms_fermi_velocity_1e5_m_per_s": 9.28, "resistivity_times_mean_free_path_1e-16_ohm_m2": 9.72, "lowest_plasma_frequency_eV": 6.24, "highest_plasma_frequency_eV": 7.81, "resistivity_times_mean_free_path_along_best_axis_1e-16_ohm_m2": 7.98, "resistivity_times_mean_free_path_along_worst_axis_1e-16_ohm_m2": 12.1}, "structure": {"cell": {"a": 17.371, "b": 3.88, "c": 5.223, "beta": 104.21}, "sites": [["Ni", "2a", 0, 0, 0], ["Cu", "4i", 0.3275, 0, 0.3126], ["Ga", "4i", 0.1002, 0, 0.4079], ["Ga", "4i", 0.1404, 0, 0.951], ["Ga", "4i", 0.2781, 0, 0.7298], ["Ga", "4i", 0.4734, 0, 0.2447]], "relaxed_in": "r²SCAN", "starting_structure": "a calculated one from the Alexandria database"}, "ground_state": {"method": "r²SCAN", "program": "dft", "energy_above_hull_meV_per_atom": 112, "magnetic_order": "none"}, "notes_on_the_results": {"notes": ["The plasma frequency is 7.81 eV at 31° from [101], 7.16 along b and 6.24 at 27° from [10−1], with a root mean square of 7.10. On their own k-mesh, these sums have 0.35 states per eV and atom at the Fermi level.", "The resistivity times λ is 7.98 × 10⁻¹⁶ Ω m² at 30° from [101], 9.90 along b and 12.1 at 27° from [10−1], with a harmonic mean of 9.72."]}, "run_times": {"this_property": ["r²SCAN single point with band energies, 14 runs (11 atoms, 280 k-points): from 9 s (bands at 137 k-points) to 61 s (bands at 1,439 k-points) on 16 vCPUs, summing to 6.6 min.", "BoltzTraP2, band interpolation and Boltzmann transport, 4 runs (11 atoms, 9 bands): from 17 s (137 irreducible k-points) to 46 s (2,563 irreducible k-points) on 4 vCPUs (Intel Xeon), summing to 1.7 min.", "BoltzTraP2, band interpolation and Boltzmann transport (11 atoms, 9 bands, 7,192 irreducible k-points): 3.5 min on 32 vCPUs (AMD EPYC).", "Together these used 3.7 vCPU-hours."]}}